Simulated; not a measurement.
{"formula": "MoNi2", "space_group": "Immm", "property": "surface energy and work function", "of": {"face": "(1 1 0)", "termination": "MoNi2, with MoNi2 at 2.11 Å beneath it as cut"}, "method": {"name": "r²SCAN on a slab", "program": "dft", "known_error": "In our r²SCAN tests, work functions were 0.2 eV too low on average and up to 0.7 (37 faces of 16 crystals), and five elements' mean surface energies within 21% of measurement; compounds' are untested."}, "notes": ["The slab has no spin, so any moment that Ni would take up at the face is left out.", "The surface stress is rough: in our test on one face of a metal, it went from 0.8 to 1.9 N/m with the mesh and the thickness.", "The slab is bare and stoichiometric. A learned potential (PET-OMat) chose its cut and starting positions, from which r²SCAN relaxed it. A reconstruction may have been missed, and no other thickness was tried."], "structure": {"cell": {"a": 2.597, "b": 3.635, "c": 7.64}, "sites": [["Mo", "2a", 0, 0, 0], ["Ni", "4i", 0, 0, 0.3305]], "relaxed_in": "r²SCAN", "starting_structure": "a calculated one from the Materials Project", "slab": {"atoms": 21, "thickness_A": 14.8, "surface_cell": {"a": 4.42, "b": 4.42, "gamma": 119.4}}}, "values": {"surface_energy_J_per_m2": 2.47, "work_function_eV": 4.95, "tensile_surface_stress_averaged_over_directions_N_per_m": 2.9, "outer_atoms_move_out_from_slab_middle_A": {"Ni": -0.06, "Mo": -0.06}}, "ground_state": {"method": "r²SCAN", "program": "dft", "energy_above_hull_meV_per_atom": 6, "magnetic_order": "none"}, "notes_on_the_results": {"notes": ["The cut breaks 23.4 Mo–Ni (2.58 Å), 23.4 Ni–Ni (2.55 to 2.60 Å) and 5.9 Mo–Mo (2.60 Å) bonds per nm², for the two new faces together."]}, "run_times": {"this_property": ["The learned potential PET-OMat, first guess at the structure, which DFT may not use (3 atoms): 6 s on 4 vCPUs (Intel Xeon).", "The learned potential PET-OMat, screening and relaxations of candidate slabs, 3 runs (at most 112 atoms): from 21 s (1 face) to 81 s (13 faces) on 16 vCPUs, summing to 2.1 min.", "r²SCAN relaxation in a fixed cell (21 atoms, 81 k-points, cell with vacuum, 5 steps): 2.4 min on 4 vCPUs (Intel Xeon Platinum 8488C).", "r²SCAN relaxation in a fixed cell, 2 runs (cell with vacuum, 4 steps): 9 s (12 atoms, 140 k-points) and 24 s (15 atoms, 196 k-points) on 16 vCPUs (AMD EPYC).", "r²SCAN single point, 5 runs: from 22 s (3 atoms, 5,239 k-points) to 1.7 min (12 atoms, 315 k-points, cell with vacuum) on 4 vCPUs, summing to 4.7 min.", "r²SCAN single point (15 atoms, 273 k-points, cell with vacuum): 70 s on 16 vCPUs (Intel Xeon).", "Together these used 90 vCPU-minutes.", "These runs were for 3 cuts of its faces together."]}}